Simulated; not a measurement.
{"what": "Modifying a surface, as before an etch: O replaced by 2 Cl, on bare wurtzite ZnO(10-10)", "coverage": "4 exchanges in the cell, which is 3.0 per nm², or 1/2 for each (1×1) cell of the unreconstructed face", "series": "The coverage changes, through 1, 2, 4, 6 and 8 in the cell.", "method": "Plane-wave PAW DFT in our DFT code, with a smooth cutoff centred on 570 eV, a Γ-centred 2×2 mesh, a dipole correction, and Gaussian smearing of 0.02 eV, extrapolated to zero. Slabs and gases were relaxed in r²SCAN+rVV10. RPBE, rev-vdW-DF2 and HSE06 are single points on the r²SCAN+rVV10 structures and lattice, and of those only rev-vdW-DF2 has dispersion. The cell keeps the untreated lattice, so a modified layer can be strained. Energies have no zero-point, thermal or spin–orbit terms, and none is a barrier. Each slab's energy had a search for lower electronic states, spin-polarised ones included (a lighter one in HSE06). Each gas is the lowest of a few shapes, in each functional's own lowest spin, which needn't be the measured ground state.", "starting_surface": "Zn₆₄O₆₄, over 134.1 Å². The slab was cut from the bulk crystal, with 4 bilayers, of which the lowest 2 are held. Its back is bare and relaxed.", "search": "Basin hopping with short anneals, on the learned potentials PET-MAD-XS and PET-MAD-S (1.6), which have no spin, tried 15,271 structures, with the added atoms on the surface, in its bonds and beneath it. From the lowest, 200 more were tried on another learned potential. The lowest structures with other added elements were also tried here, first on a learned potential. The surface's own atoms could move, but none was added or lost beyond the exchange, which fixes only the net composition. A structure didn't count if a molecule had come off, if two like added atoms had bonded, if one lay among the held atoms, or if it stood over 6 Å above the starting top. DFT calculated 20 of them and relaxed 10, with PET-MAD-S choosing the optimiser's steps. The lowest in this cell needn't be the real surface's form, nor one that it can reach.", "known_errors": "This surface's values haven't been checked against measurements. On elemental metals, r²SCAN+rVV10 overbound 14 measured adatoms by a mean 12% of their bonds (0.41 eV), and RPBE erred by 5%. Against nine measured enthalpies of reactions among main-group gases, the bare electronic energies were off by a mean 2% (0.16 eV) in r²SCAN+rVV10, 8% in RPBE, 5% in rev-vdW-DF2 and 2% in HSE06. Against four of tungsten's fluorides, which also lack spin–orbit coupling, r²SCAN+rVV10 overbound by a mean 7% (0.9 eV). Removal energies haven't been checked against measurements, and aren't etch rates. They can jump by several eV between coverages, with how well the hole heals. Of about 1,600 whose remaining atoms another calculation also reached, a fifth were over 10% lower with the rest in its lowest known form. RPBE's removal energies can be far below the others'. In one test each on Si, TiN and HfO₂, relaxing the slabs in RPBE at its own volume raised them by 1, 5 and 19% (up to 0.65 eV), which closed under a fifth of that difference. A second search, twice as hard and from another seed, ended over 0.05 eV a cell above or below the first in 3 of 78 plain overlayers, and in 33 of 76 rebuilt layers. Those 33 differed by a median 3% of the mean reaction energy (0.04 eV), and four by over 10%. On the same structures and one k-point, VASP differed from our DFT code by a mean 0.7% in both 173 reaction energies (0.01 eV) and 100 removal energies (0.03 eV). Lower structures can still have been missed. A rebuilt layer's shift of levels depends on the structure that its search ended in, which all the methods share. In 76 such layers a second search moved it by a mean 22% (0.24 eV) in r²SCAN+rVV10, and by up to 2 eV, with a change of sign. It moved 78 plain overlayers' shifts by a mean 4%, and seven of those by 0.05 to 0.5 eV.", "lowest_structure_in_r²SCAN+rVV10": "Back bonds broken in the cell, besides those of the atoms that were exchanged: 2. Added atoms that lie beneath a neighbour: 0. Atoms other than H, N, O, S and halogens that lie over 1.2 Å from the starting places that they best match: 2 Zn (up to 5.4 Å; 2 lifted by over 1.5 Å, and at most 1.8). New bonds among the surface's own atoms: 4 Zn–O.", "reaction_energies_eV (negative is downhill)": [{"reaction": "O(surface) + 2 HCl(g) → 2 Cl(surface) + H₂O(g)", "mean_from_the_starting_surface": {"r²SCAN+rVV10": -2.59, "RPBE": -1.94, "rev-vdW-DF2": -2.32, "HSE06": -2.37}, "methods_on_its_sign": "they agree", "mean_from_2_to_4_in_the_cell": {"r²SCAN+rVV10": -2.65, "RPBE": -2.04, "rev-vdW-DF2": -2.4, "HSE06": -2.45}}, {"reaction": "O(surface) + Cl₂(g) → 2 Cl(surface) + 1/2 O₂(g)", "mean_from_the_starting_surface": {"r²SCAN+rVV10": -2.02, "RPBE": -1.39, "rev-vdW-DF2": -1.62, "HSE06": -1.71}, "methods_on_its_sign": "they agree"}], "taking_off_an_atom": {"about": "The energy to take one atom of the surface into the gas, alone or with ligands from within 5 Å. PET-MAD-S ranked up to 12 unlike atoms that have enough within that reach, mostly with only their own and the nearest others, and DFT relaxed what the easiest of those left behind. That had no further search, so each value is an upper bound on its reaction's energy in this cell. A lone atom was taken from a modified site. Bonds and moves are net changes, since a like atom can drop into the hole. Only these products were tried.", "from_this_surface": [{"leaves_as": "ZnCl₂(g)", "its_unpaired_electrons_in_r²SCAN+rVV10": 0, "energy_eV": {"r²SCAN+rVV10": 2.8, "RPBE": 1.22, "rev-vdW-DF2": 2.29, "HSE06": 2.01}, "methods_on_the_sign": "they agree", "bonds_cut": {"Zn–O": 2, "Zn–Cl": 3}, "net_bonds_gained_by_the_rest": {"Zn–Cl": 1}, "its_ligands": "It had 2 of its 2 ligands already.", "atoms_tried": 12, "largest_move_of_the_rest_Å": 0.74}]}, "the_modified_layer": {"about": "All in r²SCAN+rVV10, as means over each group. For the surface's own atoms, two numbers are the values before and after the modification. Bonds are judged by distance. A back bond joins two of the starting surface's atoms, other than H and terminal groups, and counts as broken once it's 25% longer or another atom has gone into it. ICOHP (more negative for a stronger covalent bond, and not a bond energy) and the bond order ICOBI come from our DFT code's own, still provisional projection, and compare only between bonds of the same elements. Bader's charges are left out where their basins are in doubt. Löwdin's depend on the projection, and show only trends.", "added_atoms": [{"atoms": "6 Cl, bonded to 2 Zn", "height_over_those_Å": 1.43, "Bader_charge_e": -0.6, "Löwdin_charge_e": -0.57, "Cl–Zn": {"length_Å": 2.302, "range_Å": [2.21, 2.41], "ICOHP_eV": -1.79, "ICOBI": 0.26}}, {"atoms": "2 Cl, bonded to 3 Zn", "height_over_those_Å": 1.35, "Bader_charge_e": -0.62, "Löwdin_charge_e": -0.59, "Cl–Zn": {"length_Å": 2.46, "range_Å": [2.31, 2.69], "ICOHP_eV": -1.25, "ICOBI": 0.18}}], "lowest_and_highest_added_atom_over_the_starting_top_Å": [-0.61, 2.24], "mean_distance_to_the_nearest_like_added_atom_Å": {"Cl": 3.53}, "the_surface's_atoms": [{"atoms": "10 Zn, bonded to 1 Cl of the added atoms", "rise_Å": 0.12, "Bader_charge_e": [1.27, 1.27], "change_of_Löwdin_charge_e": -0.01, "back_bonds_an_atom": {"before": 3.6, "kept": 3.0, "lost_in_the_exchange": 0.6}, "kept_back_bonds": {"to": "O", "length_Å": [1.936, 1.949], "ICOHP_eV": [-2.18, -2.1], "ICOBI": [0.281, 0.267]}}, {"atoms": "2 Zn, bonded to 2 Cl of the added atoms", "rise_Å": 0.2, "Bader_charge_e": [1.27, 1.25], "change_of_Löwdin_charge_e": -0.03, "back_bonds_an_atom": {"before": 3.5, "kept": 2.0, "lost_in_the_exchange": 1.5}, "kept_back_bonds": {"to": "O", "length_Å": [1.96, 1.949], "ICOHP_eV": [-1.97, -2.04], "ICOBI": [0.248, 0.263]}}, {"atoms": "2 lifted Zn, bonded to 2 Cl of the added atoms", "rise_Å": 1.73, "Bader_charge_e": [1.24, 1.24], "change_of_Löwdin_charge_e": -0.02, "back_bonds_an_atom": {"before": 3.0, "kept": 0.0, "broken": 1.0, "lost_in_the_exchange": 2.0, "new": {"O": 2.0}}}], "broken_back_bonds_in_the_cell": 2}, "levels_eV": {"about": "The edges are the highest filled and lowest empty levels on the mesh, from the vacuum over the top face. The whole slab's are often states of its untreated back. They are a thin slab's, which may be surface states, and aren't the bulk's ionisation energy or electron affinity.", "edges": {"r²SCAN+rVV10": {"before": {"whole_slab": [-5.91, -4.65]}, "after": {"whole_slab": [-6.38, -5.02]}}, "HSE06": {"before": {"whole_slab": [-6.7, -4.17]}, "after": {"whole_slab": [-7.26, -4.62]}}}, "rise_of_the_vacuum_level_over_the_held_atoms'_potential": {"r²SCAN+rVV10": 0.45, "RPBE": 0.5, "rev-vdW-DF2": 0.39, "HSE06": 0.54}}, "other_structures": {"others_that_r²SCAN+rVV10_relaxed_to_within_0.01_to_0.2_eV_a_cell": 1, "some_with_other_sites_or_bonds (which needn't be the next lowest)": [{"r²SCAN+rVV10_energy_above_this_one_eV_a_cell": 0.63, "added_atoms": "4 Cl bonded to 2 Zn; 4 Cl bonded to 3 Zn. Broken bonds of the surface's own: 0."}]}, "structure": {"about": "Relaxed in r²SCAN+rVV10, in Cartesian Å, and without its 64 deepest atoms.", "cell": [[12.903, 0.0, 0.0], [0.0, 10.392, 0.0], [0.0, 0.0, 29.0]], "added": ["Cl 2.41 7.87 13.56", "Cl 2.55 1.53 13.48", "Cl 5.82 6.78 13.46", "Cl 6.28 2.57 13.34", "Cl 7.95 9.95 11.99", "Cl 11.38 10.20 11.99", "Cl 1.66 4.54 11.85", "Cl 9.78 7.28 10.70"], "others": ["Zn 3.07 9.86 12.74", "Zn 6.36 4.78 12.68", "O 4.64 9.67 11.49", "Zn 1.72 2.24 11.41", "Zn 4.99 7.71 11.40", "O 7.88 4.43 11.37", "O 11.23 4.32 11.30", "Zn 1.68 7.76 11.30", "Zn 4.90 2.59 11.22", "Zn 7.93 2.50 11.22", "O 5.01 4.50 11.21", "O 1.79 9.75 11.18", "Zn 11.33 2.48 11.05", "Zn 9.58 4.99 10.64", "Zn 6.25 10.25 10.49", "Zn 12.59 5.33 10.49", "Zn 9.61 10.29 10.47", "Zn 3.43 5.23 10.42", "O 3.34 7.15 10.42", "Zn 0.13 10.27 10.40", "O 9.59 1.89 10.39", "O 0.14 1.88 10.39", "O 0.20 7.12 10.35", "O 3.32 1.91 10.34", "O 6.40 7.16 10.26", "O 6.40 1.81 10.26", "Zn 3.33 10.33 10.15", "Zn 6.54 5.29 10.14", "O 9.65 4.55 8.63", "O 9.68 9.75 8.61", "O 12.88 4.56 8.60", "O 6.44 9.75 8.60", "O 3.21 4.56 8.58", "Zn 0.01 7.72 8.55", "O 12.87 9.72 8.55", "Zn 3.25 7.69 8.52", "Zn 0.04 2.60 8.52", "Zn 9.66 2.59 8.51", "Zn 6.46 7.78 8.48", "Zn 3.22 2.60 8.48", "Zn 9.70 7.77 8.47", "Zn 6.45 2.52 8.44", "O 6.47 4.48 8.40", "O 3.24 9.67 8.38", "Zn 11.27 5.15 7.66", "Zn 1.57 5.19 7.65", "Zn 8.06 10.35 7.64", "Zn 11.28 10.38 7.63", "Zn 1.58 10.35 7.61", "O 11.30 1.96 7.61", "Zn 4.82 5.18 7.60", "Zn 8.11 5.19 7.60", "Zn 4.88 10.37 7.59", "O 1.62 1.94 7.57", "O 11.30 7.13 7.56", "O 8.10 7.16 7.56", "O 1.63 7.14 7.55", "O 8.09 1.92 7.55", "O 4.81 1.94 7.55", "O 4.85 7.13 7.53"]}, "run_times": ["r²SCAN+rVV10 relaxation of the starting surface in our DFT code, with other functionals' single points (128 atoms): 846 s on 16 vCPUs (AMD EPYC).", "r²SCAN+rVV10 relaxations of a gas in our DFT code, with other functionals' single points, 5 runs (2 to 3 atoms): 93 to 800 s each on 8 vCPUs (AMD EPYC).", "relaxations with the treatment undone, on the learned potential PET-MAD-S (1.6): 95 s on 16 vCPUs (AMD EPYC 9755).", "HSE06 single points in our DFT code, from r²SCAN+rVV10's states, 2 runs (128 to 132 atoms): 46 to 70 s each on one H200.", "basin hopping on the learned potentials PET-MAD-XS and PET-MAD-S (1.6), 2 runs (132 atoms): 3,304 to 3,319 s each on 16 vCPUs (AMD EPYC).", "random changes to structures, with no calculation: 10 s on 4 vCPUs (AMD EPYC).", "relaxations with a learned potential, and not DFT, 3 runs (132 atoms): 1 to 23 s each on one shared H100.", "r²SCAN+rVV10 relaxations of a coverage's candidates in our DFT code, with other functionals' single points (132 atoms): 2,696 s on 16 vCPUs (AMD EPYC).", "r²SCAN+rVV10 relaxations of the surfaces that products leave behind, in our DFT code, with other functionals' single points (129 atoms): 681 s on 16 vCPUs (AMD EPYC)."]}